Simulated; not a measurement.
{"formula": "Ni3V2O8", "space_group": "Cmce", "property": "the elastic constants, and the bulk, shear and Young's moduli", "method": {"name": "small strains, starting from the crystal as relaxed in revPBE+D3", "program": "our DFT code", "run_in": "revPBE+D3", "as_run": ["Our DFT code strained the relaxed crystal, in revPBE+D3."], "in_general": "The cell is strained slightly along each independent direction, its atoms are relaxed, and the elastic constants are read from the stresses, in the ground state's own method and magnetic order. The moduli are Hill's means for a dense polycrystal at 0 K. They say how a perfect crystal gives at first, and nothing of when it yields or breaks. Our DFT code, VASP or ABINIT gives the forces and stresses, and our own scripts fit the constants to them. Outside our DFT code they also relax the atoms, and they correct VASP's stress for its cutoff."}, "notes": ["Our DFT code strained the relaxed crystal, in revPBE+D3."], "caution": "Some of these results are doubtful; see the notes after them.", "values": {"bulk_modulus_in_GPa": 142, "shear_modulus_in_GPa": 63, "Young's_modulus_in_GPa": 166}, "structure": {"cell": {"a": 5.891, "b": 11.424, "c": 8.197}, "sites": [["Ni", "4a", 0, 0, 0], ["Ni", "8e", 0.25, 0.1309, 0.25], ["V", "8f", 0, 0.1251, 0.6181], ["O", "8f", 0, -0.0002, 0.2465], ["O", "8f", 0, 0.2481, 0.2342], ["O", "16g", 0.2386, 0.1195, 0.4976]], "relaxed_in": "revPBE+D3", "starting_structure": "a measured one from the Crystallography Open Database"}, "notes_on_the_results": {"notes": ["Elastic constants in GPa (atoms relaxed under strains of about 1%, x along a and y in the plane of a and b, averaged over magnetic domains): C₁₁ = 222, C₁₂ = 101, C₁₃ = 98.9, C₂₂ = 240, C₂₃ = 99.4, C₃₃ = 223, C₄₄ = 58.8, C₅₅ = 68.6, C₆₆ = 61.7.", "A polycrystal, by Hill's mean: bulk modulus 142 GPa, shear modulus 63.4 GPa, Young's modulus 166 GPa, Poisson's ratio 0.31."], "on_the_method": {"caveats": ["D3's coefficients change steeply with this crystal's size, which may have given it a false cell, energy, modulus or magnetic order."]}}, "run_times": {"this_calculation": ["Our DFT code, revPBE+D3 relaxation in a fixed cell for the elastic constants, 9 runs (26 atoms, 72 k-points, spin-polarised): from 15 s (1 step) to 95 s (5 steps) on 16 vCPUs, summing to 7.0 min."]}}